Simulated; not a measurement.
{"formula": "Cs3TlCe2Te6", "space_group": "C2/m", "property": "band gap", "method": {"name": "HSE06, without phonons or spin–orbit coupling, but for the values that name the coupling", "program": "dft", "known_error": "In our three tests on gaps that end in an empty f level, HSE06 without spin–orbit coupling lay 0 to 1.1 eV above the measured optical gap."}, "notes": ["HSE06's band edges were sought on its k-mesh, at points where the ground state's bands lie at or near their edges, and where its own levels pointed to a narrower gap. So a place that symmetry doesn't fix is usually taken from those bands, and is only rough.", "The change that spin–orbit coupling makes to the gap is from HSE06 made self-consistent with it.", "Coordinates of k are in the reciprocal axes of the conventional cell.", "The remaining notes are on the crystal's structure and ground state.", "r²SCAN leaves the 4f electron of trivalent Ce at the Fermi level, which can make an insulator a metal. A partly filled 4f shell has several states in r²SCAN, and a calculation can end in one that is up to 0.1 eV per atom above the lowest."], "caution": "The crystal's structure or ground state is in some doubt; see the notes after the results.", "values": {"band_gap_eV": 0.97, "gap_type": "direct", "valence_top_at": "near k = (0.03, 0.25, −0.5)", "conduction_bottom_at": "near k = (0.03, 0.25, −0.5)", "least_direct_gap_eV": 0.97, "band_gap_with_spin_orbit_eV": 0.8, "least_direct_gap_with_spin_orbit_eV": 0.8}, "structure": {"cell": {"a": 8.171, "b": 14.063, "c": 9.098, "beta": 107}, "sites": [["Cs", "2a", 0, 0, 0], ["Cs", "4g", 0, 0.3481, 0], ["Tl", "2d", 0, 0.5, 0.5], ["Ce", "4h", 0, 0.1685, 0.5], ["Te", "4i", 0.2012, 0, 0.6874], ["Te", "8j", 0.2477, 0.3185, 0.6971]], "relaxed_in": "r²SCAN+rVV10", "starting_structure": "a calculated one from the Alexandria database"}, "ground_state": {"method": "r²SCAN+rVV10", "program": "dft", "energy_above_hull_meV_per_atom": 65, "band_gap_eV": 0.5, "band_gap_with_spin_orbit_eV": 0.44, "magnetic_order": "none"}, "notes_on_the_results": {"notes": ["The conduction bands are as low at Γ, to within 0.01 eV.", "The coupling changes the ground state's gap by at most a third, and on average narrows its direct gaps by under a third of the least one, so the bands are taken not to be inverted by it.", "The remaining notes are on the crystal's structure and ground state.", "Its Ce comes out tetravalent, with no moment, which is doubtful in a compound without N, O, F or Cl: in our tests Ce was trivalent in all 30 such compounds that had a gap and a measured structure, though most of their formulas ask for that. So the real crystal, if it exists, may have moments on Ce, and then a narrower gap or none, whatever the method's usual error."]}, "run_times": {"this_property": ["HSE06 single point with band energies (12 atoms, 36 k-points, bands at 4 k-points): 4.0 min on 32 vCPUs (Intel Xeon).", "HSE06 single point with band energies, 2 runs (12 atoms): 66 s (8 k-points, bands at 4 k-points) and 2.9 min (3×3×3 k-mesh, bands at 6 k-points) on 16 vCPUs (AMD EPYC).", "HSE06 single point (12 atoms, 36 k-points): 2.6 min on 32 vCPUs (Intel Xeon).", "HSE06 single point, 2 runs (12 atoms): 35 s (8 k-points) and 2.0 min (3×3×3 k-mesh) on 16 vCPUs (AMD EPYC).", "HSE06+SOC single point with band energies (12 atoms, 3×3×3 k-mesh, bands at 3 k-points): 70 min on 16 vCPUs (Intel Xeon).", "Together these used 24 vCPU-hours."]}}